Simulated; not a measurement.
{"material": "LaRh₂ on SiGe(001)", "family": "metallic compounds on silicon and germanium", "design": {"semiconductor": "SiGe", "face": "(001)", "contact": "LaRh2"}, "name": "LaRh₂ on SiGe(001)", "semiconductor": "SiGe", "semiconductor_face": "(001)", "contact": "LaRh2", "contact_structure": "relaxed from COD 1539384", "contact_space_group": "Fd-3m", "spin": "none, so any magnetic order is left out", "terminating_element": null, "segregated_element": null, "method": "Periodic cells of alternating semiconductor and contact, each with two interfaces and its own orientation of the contact, which takes the strain. The learned potential PET-MAD chose each cell's endings and arrangement. Our DFT code then relaxed all but the semiconductor's middle in r²SCAN (PAW, 480 eV). A barrier joins r²SCAN's Fermi level to the bulk's HSE06 band edges through the electrostatic potential in that middle, with spin–orbit coupling in the valence edge. It and the interface energy are means of the cell's two interfaces. The interface energy is against the bulk semiconductor and the strained contact, whose strain energy is the learned potential's, at the chemical potentials given, which are in the middle of any range that is left free, and against the pure element for any added atoms. That with no reservoir has each cell at the potentials that favour it least, of those that the two crystals allow. A relaxation has settled once its forces are under 0.12 eV/Å and the next step promises under 0.03 eV, or once they are under 0.35 eV/Å and two steps have gained under 0.03 eV.", "check_against_measurements": {"summary": "This method failed its comparison with measurements on such contacts. Against published barriers of 12 compound contacts on Si and Ge, half of them sputtered nitrides and most with one reading, it was 0.30 eV off (root mean square). The difference between two contacts was 0.36 eV off, which is worse than the 0.26 eV of predicting none, and had the right sign in only 7 of 18 pairs that differ by 0.2 eV or more. Three of the nitrides, including the worst miss, had an amorphous layer at the interface, which the calculation lacks, but it fails without them too. SiGe and interface energies are unchecked. So these values are this method's, and aren't known to be a real contact's.", "properties": {}}, "notes": ["every interface is clean and at 0 K; the search lets the outer 3 to 4 Å of each crystal mix, which for a reactive metal can take up most or all of the contact, as that may be only 11 Å thick", "the search is short and can miss the lowest arrangement, and the barriers have no image lowering or band bending", "the k-mesh is shifted to leave out the zone's centre, so states at a band's very edge aren't sampled; a negative barrier means that the Fermi level lies in the band, and its size is rough", "VASP supplied the band edges' small steps from the k-mesh to the true extrema, and the spin–orbit shift", "SiGe is an ordered crystal, which stands for the alloy with equal parts"], "caution": "Some of these results are doubtful; see the notes after them.", "electron_barrier_eV": 0.41, "hole_barrier_eV": 0.62, "hse06_band_gap_eV": 1.03, "interface_energy_J_per_m2": -0.75, "interface_energy_with_no_reservoir_J_per_m2": -0.46, "values_are": "means over the cells", "cells_without_a_result": 0, "barrier_standard_error_eV": 0.17, "barrier_standard_error_is": "from the difference between a cell's two interfaces", "chemical_potentials_against_the_elements_eV": {"Si": 0.01, "Ge": 0.01, "La": -1.11, "Rh": -0.55}, "cells": [{"contact_face": "(100)", "contact_strains_percent": [2.5, 2.5], "area_angstrom2": 61.5, "formula": "Ge32La17Rh30Si36", "electron_barrier_eV": 0.41, "hole_barrier_eV": 0.62, "interface_energy_J_per_m2": -0.75, "rough_electron_barriers_at_the_semiconductors_upper_and_lower_faces_from_the_field_in_its_middle_eV": [0.59, 0.24], "k_mesh": [4, 4, 1], "largest_force_eV_per_angstrom": 0.093, "relaxation_settled": true, "thickest_mixed_layer_angstrom": 2.9, "contact_atoms": 47, "contact_atoms_over_3.6_angstrom_from_the_semiconductors": 22, "structure_from_the_learned_potential": {"lattice_angstrom": [[7.841, 0.0, 0.0], [0.0, 7.841, 0.0], [1.469, 0.21, 37.971]], "species": ["La", "La", "Rh", "Rh", "Rh", "Rh", "La", "La", "Si", "Si", "Si", "Si", "Rh", "Rh", "La", "La", "Ge", "Ge", "Ge", "Ge", "Si", "Si", "Si", "Si", "Ge", "Ge", "Ge", "Ge", "Si", "Si", "Si", "Si", "Ge", "Ge", "Ge", "Ge", "Si", "Si", "Si", "Si", "Ge", "Ge", "Ge", "Ge", "Si", "Si", "Si", "Si", "Ge", "Ge", "Ge", "Ge", "Si", "Si", "Si", "Si", "Ge", "Ge", "Ge", "Ge", "Si", "Si", "Si", "Si", "Ge", "Ge", "Ge", "Ge", "Si", "Si", "Si", "Si", "La", "Ge", "Ge", "Ge", "Ge", "Rh", "Rh", "Rh", "Si", "Rh", "Si", "Si", "Si", "La", "La", "Rh", "Rh", "Rh", "Rh", "La", "La", "Rh", "Rh", "Rh", "Rh", "La", "La", "Rh", "Rh", "Rh", "Rh", "La", "La", "Rh", "Rh", "Rh", "Rh", "La", "La", "Rh", "Rh", "Rh", "Rh"], "cartesian_positions_angstrom": [[3.532, 0.402, -16.323], [6.961, 4.444, -16.095], [4.094, 3.529, -15.233], [5.998, 1.518, -15.248], [2.326, 5.455, -15.159], [7.931, 7.462, -14.703], [1.397, 2.405, -14.593], [5.276, 6.303, -13.606], [2.324, 7.285, -13.698], [0.652, 5.475, -13.494], [5.363, 3.139, -13.407], [6.642, 1.138, -13.039], [3.98, 1.243, -13.088], [7.479, 3.559, -12.508], [2.782, 3.942, -11.656], [1.02, 7.937, -11.212], [4.023, 6.427, -10.455], [7.727, 5.236, -10.471], [4.091, 1.148, -10.641], [7.795, 2.734, -10.218], [5.864, 5.87, -9.012], [2.01, 5.824, -9.082], [2.101, 2.039, -9.082], [5.836, 1.919, -9.085], [5.77, 3.886, -7.648], [1.938, 7.854, -7.695], [5.978, 7.838, -7.629], [2.001, 3.931, -7.583], [3.912, 3.926, -6.183], [3.942, -0.0, -6.302], [-0.049, 3.91, -6.283], [0.041, 0.008, -6.221], [3.921, 5.881, -4.852], [3.921, 1.96, -4.852], [0.0, 5.881, -4.852], [0.0, 1.96, -4.852], [5.881, 1.96, -3.465], [5.881, 5.881, -3.465], [1.96, 1.96, -3.465], [1.96, 5.881, -3.465], [5.881, 3.921, -2.079], [5.881, 0.0, -2.079], [1.96, 3.921, -2.079], [1.96, 0.0, -2.079], [0.0, 0.0, -0.693], [0.0, 3.921, -0.693], [3.921, 0.0, -0.693], [3.921, 3.921, -0.693], [0.0, 1.96, 0.693], [0.0, 5.881, 0.693], [3.921, 1.96, 0.693], [3.921, 5.881, 0.693], [1.96, 5.881, 2.079], [1.96, 1.96, 2.079], [5.881, 5.881, 2.079], [5.881, 1.96, 2.079], [1.96, 0.0, 3.465], [1.96, 3.921, 3.465], [5.881, 0.0, 3.465], [5.881, 3.921, 3.465], [3.921, 3.921, 4.852], [3.921, 0.0, 4.852], [7.841, 3.921, 4.852], [7.841, 0.0, 4.852], [3.87, 5.875, 6.23], [3.869, 1.956, 6.169], [7.864, 5.873, 6.32], [7.849, 1.974, 6.249], [5.758, 1.998, 7.581], [2.03, 2.006, 7.668], [5.772, 5.794, 7.653], [2.05, 5.949, 7.814], [7.717, 3.872, 8.912], [6.067, -0.001, 8.803], [2.292, 0.135, 9.139], [2.684, 3.925, 9.219], [4.921, 3.179, 9.635], [5.65, 5.634, 10.122], [0.102, 7.378, 10.248], [4.357, 0.727, 10.515], [0.909, 1.266, 11.438], [1.348, 3.627, 11.423], [7.575, 5.5, 11.692], [3.217, 2.245, 11.8], [5.92, 7.413, 11.746], [2.883, 6.223, 11.854], [6.277, 2.772, 12.525], [-0.049, 7.565, 13.15], [5.628, 5.583, 13.239], [1.705, 1.706, 13.563], [3.595, 3.722, 13.521], [4.453, 0.558, 14.375], [0.805, 4.595, 14.46], [1.686, 7.58, 15.324], [5.596, 3.691, 15.31], [3.722, 5.714, 15.269], [-0.343, 1.619, 15.298], [2.757, 2.666, 16.337], [6.646, 6.637, 16.162], [3.65, 7.584, 17.22], [-0.246, 3.652, 17.126], [1.739, 5.618, 17.182], [5.591, 1.707, 17.149], [4.599, 4.762, 18.097], [0.724, 0.73, 18.104], [5.696, 7.574, 18.989], [1.681, 3.652, 19.05], [-0.213, 5.645, 18.998], [3.662, 1.684, 19.077], [6.605, 2.793, 19.816], [2.616, 6.669, 20.114], [-0.129, 7.515, 20.967], [3.667, 3.741, 20.804], [5.694, 5.587, 20.866], [1.66, 1.722, 20.946]]}, "structure_relaxed_in_r2scan": {"lattice_angstrom": [[7.841, 0.0, 0.0], [0.0, 7.841, 0.0], [1.446, 0.243, 37.988]], "species": ["La", "La", "Rh", "Rh", "Rh", "Rh", "La", "La", "Si", "Si", "Si", "Si", "Rh", "Rh", "La", "La", "Ge", "Ge", "Ge", "Ge", "Si", "Si", "Si", "Si", "Ge", "Ge", "Ge", "Ge", "Si", "Si", "Si", "Si", "Ge", "Ge", "Ge", "Ge", "Si", "Si", "Si", "Si", "Ge", "Ge", "Ge", "Ge", "Si", "Si", "Si", "Si", "Ge", "Ge", "Ge", "Ge", "Si", "Si", "Si", "Si", "Ge", "Ge", "Ge", "Ge", "Si", "Si", "Si", "Si", "Ge", "Ge", "Ge", "Ge", "Si", "Si", "Si", "Si", "La", "Ge", "Ge", "Ge", "Ge", "Rh", "Rh", "Rh", "Si", "Rh", "Si", "Si", "Si", "La", "La", "Rh", "Rh", "Rh", "Rh", "La", "La", "Rh", "Rh", "Rh", "Rh", "La", "La", "Rh", "Rh", "Rh", "Rh", "La", "La", "Rh", "Rh", "Rh", "Rh", "La", "La", "Rh", "Rh", "Rh", "Rh"], "cartesian_positions_angstrom": [[3.539, 0.376, -16.35], [6.968, 4.401, -16.145], [4.073, 3.558, -15.202], [5.995, 1.482, -15.226], [2.324, 5.455, -15.266], [7.928, 7.498, -14.732], [1.434, 2.38, -14.618], [5.341, 6.302, -13.628], [2.351, 7.227, -13.7], [0.695, 5.497, -13.575], [5.41, 3.133, -13.423], [6.704, 1.161, -13.035], [3.938, 1.241, -13.102], [7.503, 3.654, -12.488], [2.81, 3.977, -11.8], [1.028, 7.944, -11.251], [4.019, 6.426, -10.454], [7.696, 5.234, -10.43], [4.054, 1.182, -10.647], [7.792, 2.739, -10.222], [5.835, 5.875, -8.974], [1.996, 5.824, -9.076], [2.1, 2.033, -9.068], [5.822, 1.92, -9.089], [5.763, 3.88, -7.641], [1.931, 7.852, -7.692], [5.962, 7.847, -7.623], [1.996, 3.93, -7.59], [3.906, 3.921, -6.178], [3.939, 0.0, -6.29], [-0.052, 3.909, -6.283], [0.029, 0.008, -6.219], [3.921, 5.881, -4.852], [3.921, 1.96, -4.852], [0.0, 5.881, -4.852], [0.0, 1.96, -4.852], [5.881, 1.96, -3.465], [5.881, 5.881, -3.465], [1.96, 1.96, -3.465], [1.96, 5.881, -3.465], [5.881, 3.921, -2.079], [5.881, 0.0, -2.079], [1.96, 3.921, -2.079], [1.96, 0.0, -2.079], [0.0, 0.0, -0.693], [0.0, 3.921, -0.693], [3.921, 0.0, -0.693], [3.921, 3.921, -0.693], [0.0, 1.96, 0.693], [0.0, 5.881, 0.693], [3.921, 1.96, 0.693], [3.921, 5.881, 0.693], [1.96, 5.881, 2.079], [1.96, 1.96, 2.079], [5.881, 5.881, 2.079], [5.881, 1.96, 2.079], [1.96, 0.0, 3.465], [1.96, 3.921, 3.465], [5.881, 0.0, 3.465], [5.881, 3.921, 3.465], [3.921, 3.921, 4.852], [3.921, 0.0, 4.852], [7.841, 3.921, 4.852], [7.841, 0.0, 4.852], [3.891, 5.87, 6.207], [3.856, 1.958, 6.168], [7.86, 5.873, 6.321], [7.844, 1.978, 6.26], [5.724, 2.002, 7.589], [2.037, 1.98, 7.68], [5.768, 5.801, 7.654], [2.079, 5.949, 7.756], [7.7, 3.854, 8.954], [6.11, -0.002, 8.762], [2.252, 0.104, 9.144], [2.679, 3.921, 9.225], [4.902, 3.232, 9.648], [5.66, 5.663, 10.12], [0.05, 7.44, 10.328], [4.349, 0.722, 10.553], [0.933, 1.294, 11.478], [1.357, 3.649, 11.442], [7.545, 5.52, 11.724], [3.222, 2.236, 11.85], [5.878, 7.401, 11.832], [2.858, 6.265, 11.913], [6.273, 2.76, 12.564], [-0.046, 7.589, 13.197], [5.62, 5.559, 13.304], [1.71, 1.676, 13.597], [3.619, 3.78, 13.518], [4.444, 0.574, 14.452], [0.832, 4.621, 14.496], [1.669, 7.558, 15.364], [5.638, 3.696, 15.32], [3.745, 5.74, 15.316], [-0.35, 1.605, 15.324], [2.753, 2.708, 16.346], [6.646, 6.633, 16.194], [3.643, 7.591, 17.243], [-0.236, 3.648, 17.137], [1.743, 5.602, 17.204], [5.589, 1.722, 17.169], [4.631, 4.751, 18.114], [0.735, 0.717, 18.102], [5.708, 7.596, 19.003], [1.667, 3.637, 19.086], [-0.207, 5.632, 19.011], [3.634, 1.698, 19.084], [6.616, 2.753, 19.818], [2.62, 6.663, 20.087], [-0.154, 7.491, 20.993], [3.682, 3.751, 20.791], [5.707, 5.594, 20.858], [1.668, 1.696, 20.986]]}}], "notes_on_the_results": {"notes": ["in its cell the two crystals have mixed, so the interface isn't abrupt: the barrier there is that of the mixed layer found, and not of the contact's own crystal and face, and the interface energy includes the heat of that reaction, as far as this thin cell and short search let it go", "the search could add or remove atoms at the chemical potentials given, as if from a reservoir, and the interface energy includes what that gained; had the two crystals been their only source, with pure elements left over, the same cells would give −0.46 J/m², or less if those elements reacted in turn"]}, "run_times": ["structure search with the learned potential PET-MAD, 2 runs (115 to 142 atoms): 436 to 686 s each on 16 vCPUs (AMD EPYC, Intel Xeon).", "r²SCAN relaxation in our DFT code (115 atoms): 125 s on 16 vCPUs (AMD EPYC).", "r²SCAN single point in our DFT code (115 atoms): 948 s on 16 vCPUs (Intel Xeon)."]}